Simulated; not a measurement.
{"series": "Ions by the loss of H from RuH2Clₙ, in the gas", "what_changes": "the number of Cl ligands, n", "about": "These values are gathered from the members' own records, and the series may have further members that aren't given here. A pair of members is compared in the methods that have both. The methods disagree on it if two put it in opposite orders, each by more than any stated margin, and it's otherwise too close to tell if one is within that margin. Signs are counted likewise. A percentage is null where the mean size is within the margin. Agreement between methods doesn't show that they're right.", "quantities": [{"quantity": "the threshold at 0 K of dissociative attachment, with the electron on what is lost, in eV", "methods_and_checks": ["A threshold is the least energy that an electron has to bring for the parts at rest, with no barrier or resonance calculated, and a negative one means that the step gives out energy. Single points in PySCF, in a triple-zeta basis with diffuse functions (quadruple zeta for CCSD(T)), on ωB97X-D3(BJ) structures, with a shared spin–orbit shift and, unless the value is vertical, zero-point energy. A member may never have been made. Each ion has the lowest form that any start reached. Other isomers weren't searched for, and may lie lower. Thresholds of attachment aren't checked against measurements."], "members": [{"member": "e⁻ + RuH2 → RuH + H⁻", "ωB97M-V": 1.86, "PBE0-D3(BJ)": 1.92, "r²SCAN-D4": 1.97, "B2GP-PLYP-D3(BJ)": 2.01, "CCSD(T)": 1.9}, {"member": "e⁻ + RuH2Cl → RuHCl + H⁻", "note": "The methods disagree on the spin of RuHCl: the triplet is lower in ωB97M-V, by up to 0.05 eV. The relaxed RuHCl is taken as the quintet in every method. One start of RuH2Cl rearranged or fell apart, and ended 0.3 eV lower in the search's def2-SVP. The values are for the intact form.", "ωB97M-V": 1.8, "PBE0-D3(BJ)": 1.82, "r²SCAN-D4": 1.9, "B2GP-PLYP-D3(BJ)": 1.99, "CCSD(T)": 1.77}, {"member": "e⁻ + RuH2Cl2 → RuHCl2 + H⁻", "ωB97M-V": 1.61, "PBE0-D3(BJ)": 1.76, "r²SCAN-D4": 1.86, "B2GP-PLYP-D3(BJ)": 1.92, "CCSD(T)": 1.73}], "agreement": {"margin": 0.05, "all methods": {"on_each_member's_sign": {"agree": 3, "disagree": 0}, "on_each_pair's_order": {"agree": 1, "disagree": 0, "too_close_to_tell": 2}}, "PBE0-D3(BJ) against ωB97M-V": {"on_each_member's_sign": {"agree": 3, "disagree": 0}, "on_each_pair's_order": {"agree": 3, "disagree": 0}, "mean_difference": 0.0767, "mean_absolute_difference_as_percent_of_the_mean_size": 4.4, "mean_absolute_difference_in_changes_between_members_as_percent_of_their_mean_size": 52.0}, "r²SCAN-D4 against ωB97M-V": {"on_each_member's_sign": {"agree": 3, "disagree": 0}, "on_each_pair's_order": {"agree": 2, "disagree": 0, "too_close_to_tell": 1}, "mean_difference": 0.153, "mean_absolute_difference_as_percent_of_the_mean_size": 8.7, "mean_absolute_difference_in_changes_between_members_as_percent_of_their_mean_size": 60.0}, "B2GP-PLYP-D3(BJ) against ωB97M-V": {"on_each_member's_sign": {"agree": 3, "disagree": 0}, "on_each_pair's_order": {"agree": 2, "disagree": 0, "too_close_to_tell": 1}, "mean_difference": 0.217, "mean_absolute_difference_as_percent_of_the_mean_size": 12.3, "mean_absolute_difference_in_changes_between_members_as_percent_of_their_mean_size": 64.0}, "CCSD(T) against ωB97M-V": {"on_each_member's_sign": {"agree": 3, "disagree": 0}, "on_each_pair's_order": {"agree": 2, "disagree": 0, "too_close_to_tell": 1}, "mean_difference": 0.0433, "mean_absolute_difference_as_percent_of_the_mean_size": 3.6, "mean_absolute_difference_in_changes_between_members_as_percent_of_their_mean_size": 60.0}}}, {"quantity": "the threshold at 0 K of dissociative ionisation, in eV", "methods_and_checks": ["A threshold is the least energy that an electron has to bring for the parts at rest, with no barrier or resonance calculated, and a negative one means that the step gives out energy. Single points in PySCF, in a triple-zeta basis with diffuse functions (quadruple zeta for CCSD(T)), on ωB97X-D3(BJ) structures, with a shared spin–orbit shift and, unless the value is vertical, zero-point energy. A member may never have been made. Each ion has the lowest form that any start reached. Other isomers weren't searched for, and may lie lower. The check that follows covers only the members that are marked as within it. On 16 measured thresholds of dissociative ionisation (of halomethanes, three hydrides and three carbonyls), ωB97M-V is off by a mean of 0.25 eV (2.1%), which passes the limit of 3% that was set beforehand, as do its trends."], "members": [{"member": "e⁻ + RuH2 → RuH⁺ + H + 2 e⁻", "note": "The methods disagree on the spin of RuH⁺: the triplet is lower in ωB97M-V, by up to 0.20 eV. The relaxed RuH⁺ is taken as the quintet in every method.", "ωB97M-V": 10.85, "PBE0-D3(BJ)": 10.77, "r²SCAN-D4": 10.98, "B2GP-PLYP-D3(BJ)": 10.72, "CCSD(T)": 10.78}, {"member": "e⁻ + RuH2Cl → RuHCl⁺ + H + 2 e⁻", "note": "One start of RuH2Cl rearranged or fell apart, and ended 0.3 eV lower in the search's def2-SVP. The values are for the intact form.", "ωB97M-V": 11.04, "PBE0-D3(BJ)": 10.84, "r²SCAN-D4": 10.94, "B2GP-PLYP-D3(BJ)": 10.93, "CCSD(T)": 10.99}, {"member": "e⁻ + RuH2Cl2 → RuHCl2⁺ + H + 2 e⁻", "ωB97M-V": 12.14, "PBE0-D3(BJ)": 11.99, "r²SCAN-D4": 11.99, "B2GP-PLYP-D3(BJ)": 11.97, "CCSD(T)": 12.17}], "agreement": {"margin": 0.05, "all methods": {"on_each_member's_sign": {"agree": 3, "disagree": 0}, "on_each_pair's_order": {"agree": 2, "disagree": 0, "too_close_to_tell": 1}}, "PBE0-D3(BJ) against ωB97M-V": {"on_each_member's_sign": {"agree": 3, "disagree": 0}, "on_each_pair's_order": {"agree": 3, "disagree": 0}, "mean_difference": -0.143, "mean_absolute_difference_as_percent_of_the_mean_size": 1.3, "mean_absolute_difference_in_changes_between_members_as_percent_of_their_mean_size": 9.3}, "r²SCAN-D4 against ωB97M-V": {"on_each_member's_sign": {"agree": 3, "disagree": 0}, "on_each_pair's_order": {"agree": 2, "disagree": 0, "too_close_to_tell": 1}, "mean_difference": -0.04, "mean_absolute_difference_as_percent_of_the_mean_size": 1.1, "mean_absolute_difference_in_changes_between_members_as_percent_of_their_mean_size": 21.7}, "B2GP-PLYP-D3(BJ) against ωB97M-V": {"on_each_member's_sign": {"agree": 3, "disagree": 0}, "on_each_pair's_order": {"agree": 3, "disagree": 0}, "mean_difference": -0.137, "mean_absolute_difference_as_percent_of_the_mean_size": 1.2, "mean_absolute_difference_in_changes_between_members_as_percent_of_their_mean_size": 4.7}, "CCSD(T) against ωB97M-V": {"on_each_member's_sign": {"agree": 3, "disagree": 0}, "on_each_pair's_order": {"agree": 3, "disagree": 0}, "mean_difference": -0.03, "mean_absolute_difference_as_percent_of_the_mean_size": 0.4, "mean_absolute_difference_in_changes_between_members_as_percent_of_their_mean_size": 7.8}}}, {"quantity": "the threshold at 0 K of dissociative attachment, with the electron on what remains, in eV", "methods_and_checks": ["A threshold is the least energy that an electron has to bring for the parts at rest, with no barrier or resonance calculated, and a negative one means that the step gives out energy. Single points in PySCF, in a triple-zeta basis with diffuse functions (quadruple zeta for CCSD(T)), on ωB97X-D3(BJ) structures, with a shared spin–orbit shift and, unless the value is vertical, zero-point energy. A member may never have been made. Each ion has the lowest form that any start reached. Other isomers weren't searched for, and may lie lower. Thresholds of attachment aren't checked against measurements."], "members": [{"member": "e⁻ + RuH2 → RuH⁻ + H", "note": "In ωB97M-V, RuH⁻ is a mixture of spins (⟨S²⟩ is 2.32, against 2.00 for a pure triplet), and no energy is corrected for that.", "ωB97M-V": 1.96, "PBE0-D3(BJ)": 1.9, "r²SCAN-D4": 1.94, "B2GP-PLYP-D3(BJ)": 2.01, "CCSD(T)": 1.88}, {"member": "e⁻ + RuH2Cl → RuHCl⁻ + H", "note": "One start of RuH2Cl rearranged or fell apart, and ended 0.3 eV lower in the search's def2-SVP. The values are for the intact form.", "ωB97M-V": 0.21, "PBE0-D3(BJ)": 0.3, "r²SCAN-D4": 0.49, "B2GP-PLYP-D3(BJ)": 0.2, "CCSD(T)": 0.22}, {"member": "e⁻ + RuH2Cl2 → RuHCl2⁻ + H", "ωB97M-V": -0.33, "PBE0-D3(BJ)": -0.08, "r²SCAN-D4": 0.21, "B2GP-PLYP-D3(BJ)": -0.1, "CCSD(T)": -0.08}], "agreement": {"margin": 0.05, "all methods": {"on_each_member's_sign": {"agree": 2, "disagree": 1}, "on_each_pair's_order": {"agree": 3, "disagree": 0}}, "PBE0-D3(BJ) against ωB97M-V": {"on_each_member's_sign": {"agree": 3, "disagree": 0}, "on_each_pair's_order": {"agree": 3, "disagree": 0}, "mean_difference": 0.0933, "mean_absolute_difference_as_percent_of_the_mean_size": 16.0, "mean_absolute_difference_in_changes_between_members_as_percent_of_their_mean_size": 13.5}, "r²SCAN-D4 against ωB97M-V": {"on_each_member's_sign": {"agree": 2, "disagree": 1}, "on_each_pair's_order": {"agree": 3, "disagree": 0}, "mean_difference": 0.267, "mean_absolute_difference_as_percent_of_the_mean_size": 33.6, "mean_absolute_difference_in_changes_between_members_as_percent_of_their_mean_size": 24.5}, "B2GP-PLYP-D3(BJ) against ωB97M-V": {"on_each_member's_sign": {"agree": 3, "disagree": 0}, "on_each_pair's_order": {"agree": 3, "disagree": 0}, "mean_difference": 0.09, "mean_absolute_difference_as_percent_of_the_mean_size": 11.6, "mean_absolute_difference_in_changes_between_members_as_percent_of_their_mean_size": 10.5}, "CCSD(T) against ωB97M-V": {"on_each_member's_sign": {"agree": 3, "disagree": 0}, "on_each_pair's_order": {"agree": 3, "disagree": 0}, "mean_difference": 0.06, "mean_absolute_difference_as_percent_of_the_mean_size": 13.6, "mean_absolute_difference_in_changes_between_members_as_percent_of_their_mean_size": 14.4}}}]}